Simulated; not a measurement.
{"formula": "La3BeInS7", "space_group": "P6_3", "property": "band gap", "method": {"name": "HSE06, without phonons or spin–orbit coupling, but for the values that name the coupling", "program": "dft", "known_error": "In our tests on 150 semiconductors to which it gave 1 to 4 eV, HSE06 missed the measured gap by 0.3 eV on average, and was up to about 1 eV too narrow in ionic ones."}, "notes": ["HSE06's band edges were sought on its k-mesh, at points where the ground state's bands lie at or near their edges, and where its own levels pointed to a narrower gap. So a place that symmetry doesn't fix is usually taken from those bands, and is only rough.", "Coordinates of k are in the reciprocal axes of the conventional cell."], "values": {"band_gap_eV": 2.58, "gap_type": "indirect", "valence_top_at": "Γ", "conduction_bottom_at": "near k = (0, 0, 0.25)", "least_direct_gap_eV": 2.66, "least_direct_gap_at": "near k = (0, 0, 0.14)", "band_gap_with_spin_orbit_eV": 2.54}, "structure": {"cell": {"a": 10.202, "c": 6.213}, "sites": [["La", "6c", 0.1416, 0.3947, 0], ["Be", "2b", "1/3", "2/3", 0.4124], ["In", "2a", 0, 0, 0.2943], ["S", "2b", "1/3", "2/3", 0.759], ["S", "6c", 0.0871, 0.2364, 0.5525], ["S", "6c", 0.1133, 0.5916, 0.282]], "relaxed_in": "r²SCAN", "starting_structure": "a calculated one from the Materials Project"}, "ground_state": {"method": "r²SCAN", "program": "dft", "energy_above_hull_meV_per_atom": 76, "band_gap_eV": 2.05, "magnetic_order": "none"}, "notes_on_the_results": {"notes": ["At their nearest, the two edges' k-points lie 0.25 Å⁻¹ apart.", "The gap with spin–orbit coupling is HSE06's, less the 0.04 eV that the coupling takes from the gap in r²SCAN on this structure."]}, "run_times": {"this_property": ["HSE06 single point with band energies (24 atoms, 36 k-points, bands at 4 k-points): 51 s on 32 vCPUs (AMD EPYC).", "r²SCAN+SOC single point with band energies (24 atoms, 36 k-points, with a search for the band edges over many further k-points): 3.7 min on 16 vCPUs (AMD EPYC).", "Together these used 87 vCPU-minutes.", "Of these, the runs added for a study of the band edges with spin–orbit coupling (methods run: r²SCAN+SOC) used 60 vCPU-minutes.", "A calculation may also rest on runs that weren't added for it."]}}